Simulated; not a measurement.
{"formula": "K2NdTbSe4", "space_group": "P2/m", "property": "effective masses", "method": {"name": "r²SCAN+rVV10 without spin–orbit coupling or phonons, as the bare bands' conductivity masses, averaged over each edge's carriers at 300 K", "program": "Our DFT code and BoltzTraP2 26.3.1", "known_error": "We have no test with 4f electrons in the core, and in our tests against HSE06 with spin–orbit coupling, r²SCAN's mean masses were 8% off for the electrons of 12 semiconductors and 13% off for the holes of nine, which were mostly too light."}, "notes": ["A carrier's mass is the harmonic mean over directions.", "The distance to the next band is the least at one k-point, among the states within 0.1 eV of the edge.", "Real 4f levels, which are left out, can lie within the gap, and then take the place of a band edge.", "Spin–orbit coupling splits a degenerate valence top, and can make the holes' density-of-states mass lighter.", "Coordinates of k are in the reciprocal axes of the conventional cell.", "The remaining notes are on the crystal's structure and ground state.", "Nd and Tb are calculated as trivalent, with their 4f electrons held in the core, so those moments and levels are left out. Their PAW files are pslibrary's, regenerated with an added f projector that was set by agreement with VASP.", "The gap in r²SCAN+rVV10 is usually too narrow, but the 4f levels that are left out, above all Pr's and Tb's, can really lie inside a wide gap, and make the real one narrower still."], "values": {"electron_mass_mₑ": 0.56, "electron_masses_by_direction_mₑ": {"along b": 0.48, "at 2° from a": 0.5, "at 2° from the normal to the ab plane": 0.77}, "electron_density_of_states_mass_mₑ": 0.99, "effective_density_of_conduction_states_at_300_K_per_cm3": 2.5e+19, "conduction_bottom_at": "zone-boundary point k = (0.5, 0.5, −0.5)", "distance_to_the_next_conduction_band_eV": 0.03, "hole_mass_mₑ": 0.73, "hole_masses_by_direction_mₑ": {"along a": 0.53, "along b": 0.54, "normal to the ab plane": 2.8}, "hole_density_of_states_mass_mₑ": 1.4, "effective_density_of_valence_states_at_300_K_per_cm3": 4e+19, "valence_top_at": "Γ", "distance_to_the_next_valence_band_eV": 0.0}, "structure": {"cell": {"a": 7.362, "b": 4.248, "c": 7.953, "beta": 107.97}, "sites": [["K", "1a", 0, 0, 0], ["K", "1e", 0.5, 0.5, 0], ["Nd", "1f", 0, 0.5, 0.5], ["Tb", "1g", 0.5, 0, 0.5], ["Se", "2m", 0.2444, 0, 0.713], ["Se", "2n", 0.2697, 0.5, 0.2902]], "relaxed_in": "r²SCAN+rVV10", "starting_structure": "a calculated one from the Alexandria database"}, "ground_state": {"method": "r²SCAN+rVV10", "program": "our DFT code", "energy_above_hull_meV_per_atom": 3, "magnetic_order_without_4f_moments": "none"}, "notes_on_the_results": {"notes": ["The conduction band comes within 0.02 eV of its bottom at Γ too.", "Two bands meet at the valence top, to within 5 meV."]}, "run_times": {"this_property": ["Our DFT code, r²SCAN+rVV10 single point with band energies, 5 runs (8 atoms, 36 k-points): from 9 s (bands at 72 k-points) to 21 s (bands at 320 k-points) on 16 vCPUs (Intel Xeon), summing to 82 s.", "BoltzTraP2, band interpolation and Boltzmann transport (8 atoms, 5 bands, 581 irreducible k-points): 5 s on 4 vCPUs (AMD EPYC).", "Together these used 22 vCPU-minutes."]}}